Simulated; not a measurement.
{"material": "Cr(110) on Ta₃N₅(011) (pseudobrookite structure)", "family": "metal films on covalent crystals", "design": {"metal": "Cr(110)", "substrate": "Ta3N5(011)"}, "interface": "Cr(110) on Ta₃N₅(011) (pseudobrookite structure)", "metal_structure": "bcc", "model": "A clean film on a clean face, at 0 K. It is strained to a common cell with at least six of its atoms to a layer, and never to a smaller one or a multiple of that, even where the two lattices match, so it usually meets the face at many different sites. The work of adhesion is the work to part them, or twice the metal's surface energy if that is less. The contact angle follows from it by the Young–Dupré equation.", "method": "r²SCAN+rVV10 with PAW at 450 eV, in our DFT code. The learned potential PET-MAD searched for the face's reconstruction and the film's placing, and DFT relaxed the lowest that it found, with the ceramic's lower half held and the film's outer layers rigid. There is no dipole correction. Each material's crystal and surface energy, and an insulator's band edges, were calculated once beforehand, and aren't among this design's timed runs.", "check_against_measurements": {"summary": "This method failed its check. The work of adhesion was compared with published wetting, mostly read at second hand. Nearly all is of liquid drops, whose works were divided by 0.78, the median ratio of the liquids' measured tensions to the calculated surface energies. On 27 pairs, changes were 0.65 J/m² off, where 0.45 was allowed and predicting none gives 0.61, and the values were 0.7 J/m² too high on average, perhaps because the measured faces were oxidised. Changes of metal on one crystal were 0.44 off, against 0.70, and changes of crystal 0.92, against 0.36. The angle was not scored, and the height and the barrier are unchecked. Only six of the listed crystals were compared, and no film of Sb, Bi or a compound.", "properties": {}}, "warnings": ["To fit the cell, the film is strained by over 7% in one direction, far more than a thick film would hold. The work to part is that strained film's, while the metal's surface energy, which sets the contact angle and caps the work of adhesion, is the unstrained one.", "A barrier below about 1 eV may be no barrier at all, since r²SCAN's Fermi level stops near its own conduction edge, which lies up to 0.8 eV below HSE06's.", "This method makes chromium far too magnetic, with 2.4 to 2.8 μB inside test films and a lattice constant of 2.945 Å in our DFT code, and 2.7 μB and 2.950 Å for the crystal in VASP, against a measured 0.62 μB and 2.884 Å (as quoted by Harris-Lee et al. 2021, arXiv:2103.02532). Held nonmagnetic, in cells of other strains, its surface energy was a quarter higher, and its work to part about 0.1 J/m² higher on three oxides and 1.0 higher on one nitride. So its values needn't be real chromium's.", "The pair was screened for reactions by a potential with no spin, which can miss this metal's."], "work_of_adhesion_J_per_m2": 2.41, "work_to_part_J_per_m2": 2.41, "work_to_part_before_sides_relax_J_per_m2": 4.23, "work_to_part_by_PET_MAD_J_per_m2": 2.7, "given_back_as_sides_relax_J_per_m2": {"film": 0.41, "ceramic": 1.41}, "contact_angle_degrees": 103, "metal_surface_energy_J_per_m2": 3.13, "ceramic_surface_energy_mean_of_both_faces_J_per_m2": 1.81, "first_layer_above_highest_ceramic_atom_angstrom": 0.95, "first_layer_to_nearest_ceramic_atom": {"Cr–N": {"least_angstrom": 1.9, "mean_angstrom": 2.18, "film_atoms": 18, "film_atoms_near_the_least": 13, "near_means_within_angstrom": 0.35}, "Cr–Ta": {"least_angstrom": 2.48, "mean_angstrom": 2.93, "film_atoms": 18, "film_atoms_near_the_least": 6, "near_means_within_angstrom": 0.35}}, "in_the_top_angstrom_of_a_cell_of_the_bare_face": "2 N and 1 Ta", "area_angstrom2": 112.2, "film_principal_strains": [0.0725, -0.0522], "angle_as_laid_between_film_shortest_in_plane_bond_and_face_shortest_repeat_degrees": 17.3, "k_mesh": [3, 2, 1], "electron_barrier_with_HSE06_edges_eV": 0.17, "ceramic_HSE06_gap_on_its_mesh_eV": 2.29, "barrier_range_over_the_middle_atoms_eV": 1.01, "barrier_definition": "The bulk's HSE06 conduction edge, lined up on the electrostatic potential at the slab's middle atoms, less the slab's r²SCAN+rVV10 Fermi level. The range is the span of those atoms' line-ups. That span is between single sites of a thin, relaxed slab, and isn't the mean's error. In 173 test designs the innermost atoms alone moved the mean by at most about 0.25 eV.", "bulk_HSE06_and_r2SCAN_edges_seconds_on_16_CPUs": 50, "crystals": ["Ta₃N₅ is indexed in Cmcm, with a = 3.869 Å, b = 10.242 Å, c = 10.269 Å, as DFT relaxed it. It started from the Crystallography Open Database's entry 1005006, which PET-MAD relaxed first."], "structure_relaxed_by_PET_MAD": {"cell_angstrom": [[7.737, 0.0, 0.0], [0.0, 14.504, 0.0], [0.0, 0.0, 29.122]], "elements": ["N", "N", "Ta", "Ta", "N", "N", "N", "N", "Ta", "Ta", "N", "N", "Ta", "Ta", "N", "N", "N", "N", "Ta", "Ta", "N", "N", "Ta", "Ta", "N", "N", "N", "N", "Ta", "Ta", "N", "N", "N", "N", "Ta", "Ta", "N", "N", "N", "N", "Ta", "Ta", "N", "N", "Ta", "Ta", "N", "N", "N", "N", "Ta", "Ta", "N", "N", "Ta", "Ta", "N", "N", "N", "N", "Ta", "Ta", "N", "N", "N", "N", "Ta", "Ta", "N", "N", "N", "N", "Ta", "Ta", "N", "N", "Ta", "Ta", "N", "N", "N", "N", "Ta", "Ta", "N", "N", "Ta", "Ta", "N", "N", "N", "N", "Ta", "Ta", "N", "N", "Cr", "Cr", "Cr", "Cr", "Cr", "Cr", "Cr", "Cr", "Cr", "Cr", "Cr", "Cr", "Cr", "Cr", "Cr", "Cr", "Cr", "Cr", "Cr", "Cr", "Cr", "Cr", "Cr", "Cr", "Cr", "Cr", "Cr", "Cr", "Cr", "Cr", "Cr", "Cr", "Cr", "Cr", "Cr", "Cr", "Cr", "Cr", "Cr", "Cr", "Cr", "Cr", "Cr", "Cr", "Cr", "Cr", "Cr", "Cr", "Cr", "Cr", "Cr", "Cr", "Cr", "Cr", "Cr", "Cr", "Cr", "Cr", "Cr", "Cr", "Cr", "Cr", "Cr", "Cr", "Cr", "Cr", "Cr", "Cr", "Cr", "Cr", "Cr", "Cr"], "positions_angstrom": [[3.867, 0.486, 5.5], [7.736, 0.486, 5.5], [1.933, 0.305, 6.056], [5.802, 0.305, 6.056], [7.736, 6.814, 6.424], [3.868, 6.814, 6.424], [1.934, 9.302, 6.699], [5.802, 9.302, 6.699], [7.737, 8.591, 7.091], [3.868, 8.591, 7.091], [1.933, 13.097, 6.981], [5.802, 13.097, 6.981], [1.934, 11.202, 7.47], [5.802, 11.202, 7.47], [7.736, 3.656, 7.608], [3.868, 3.656, 7.608], [7.737, 10.793, 7.864], [3.868, 10.793, 7.864], [1.933, 3.276, 8.118], [5.802, 3.276, 8.118], [1.933, 1.162, 7.839], [5.802, 1.162, 7.839], [7.736, 5.824, 8.02], [3.868, 5.824, 8.02], [1.934, 5.338, 8.497], [5.802, 5.338, 8.497], [7.737, 7.782, 8.84], [3.868, 7.782, 8.84], [1.934, 14.047, 8.973], [5.802, 14.047, 8.973], [1.934, 11.832, 9.39], [5.802, 11.832, 9.39], [7.737, 13.71, 9.492], [3.868, 13.71, 9.492], [7.737, 11.438, 9.862], [3.868, 11.438, 9.862], [1.933, 3.105, 10.029], [5.802, 3.105, 10.029], [7.737, 5.566, 10.435], [3.868, 5.566, 10.435], [1.934, 5.056, 10.703], [5.803, 5.056, 10.703], [0.0, 9.701, 10.712], [3.869, 9.701, 10.712], [0.0, 7.664, 10.85], [3.869, 7.664, 10.85], [1.934, 0.124, 11.139], [5.803, 0.124, 11.139], [1.934, 7.185, 11.331], [5.803, 7.185, 11.331], [0.001, 14.191, 11.608], [3.861, 14.177, 11.636], [0.068, 12.137, 11.824], [3.804, 12.154, 11.802], [1.93, 2.242, 11.838], [5.837, 2.268, 11.845], [7.756, 1.754, 12.102], [3.894, 1.743, 12.195], [1.937, 4.144, 12.463], [5.841, 4.17, 12.48], [7.737, 10.395, 12.674], [3.819, 10.406, 12.669], [7.715, 8.168, 12.943], [3.866, 8.191, 12.917], [1.916, 9.921, 13.363], [5.776, 10.095, 13.107], [1.925, 7.809, 13.191], [5.777, 7.892, 13.359], [7.756, 14.148, 13.692], [3.745, 14.118, 13.728], [1.934, 1.973, 14.102], [5.885, 2.011, 14.067], [7.762, 1.503, 14.61], [3.926, 1.559, 14.435], [2.097, 6.125, 14.186], [5.842, 6.142, 14.269], [2.016, 4.055, 14.478], [5.844, 4.095, 14.531], [7.7, 11.065, 14.746], [3.804, 11.305, 14.586], [7.807, 3.716, 15.132], [3.902, 3.642, 14.968], [1.96, 10.703, 15.398], [5.71, 10.69, 15.171], [2.464, 8.892, 16.385], [5.634, 8.74, 15.484], [7.632, 13.061, 15.269], [3.825, 13.191, 15.419], [1.801, 12.693, 16.057], [5.731, 12.703, 15.918], [7.592, 0.358, 16.298], [4.346, 0.753, 16.265], [2.14, 6.874, 15.978], [6.038, 6.923, 16.086], [7.989, 7.168, 16.336], [4.152, 6.249, 16.839], [0.096, 3.767, 17.094], [2.803, 5.182, 17.734], [0.749, 8.748, 17.552], [5.366, 6.795, 18.442], [3.104, 10.157, 17.779], [0.613, 13.541, 17.692], [5.594, 11.774, 17.695], [3.067, 15.038, 17.686], [5.362, 2.188, 17.544], [0.368, 1.465, 17.686], [2.889, 2.962, 17.658], [0.286, 5.956, 17.832], [5.316, 4.554, 17.634], [3.321, 7.848, 17.933], [0.392, 10.941, 17.722], [5.628, 9.415, 17.602], [2.852, 12.529, 17.772], [5.634, 14.159, 17.41], [1.672, 2.15, 19.576], [4.186, 3.656, 19.588], [1.666, 6.929, 19.61], [6.816, 5.249, 19.632], [4.412, 8.662, 19.698], [1.71, 11.796, 19.623], [6.936, 10.196, 19.546], [4.316, 13.418, 19.572], [6.817, 15.034, 19.541], [6.74, 2.901, 19.521], [1.561, 4.457, 19.625], [7.073, 7.868, 19.636], [4.007, 5.983, 19.811], [1.768, 9.394, 19.626], [6.896, 12.667, 19.555], [4.356, 11.04, 19.638], [1.698, 14.256, 19.629], [4.271, 1.284, 19.521], [0.391, 3.723, 21.539], [2.97, 5.335, 21.539], [0.391, 8.558, 21.539], [5.549, 6.946, 21.539], [2.97, 10.169, 21.539], [0.391, 13.392, 21.539], [5.549, 11.781, 21.539], [2.97, 15.004, 21.539], [5.549, 2.112, 21.539], [0.391, 1.306, 21.539], [2.97, 2.917, 21.539], [0.391, 6.14, 21.539], [5.549, 4.529, 21.539], [2.97, 7.752, 21.539], [0.391, 10.975, 21.539], [5.549, 9.364, 21.539], [2.97, 12.586, 21.539], [5.549, 14.198, 21.539], [1.68, 2.112, 23.622], [4.259, 3.723, 23.622], [1.68, 6.946, 23.622], [6.838, 5.335, 23.622], [4.259, 8.558, 23.622], [1.68, 11.781, 23.622], [6.838, 10.169, 23.622], [4.259, 13.392, 23.622], [6.838, 15.004, 23.622], [6.838, 2.917, 23.622], [1.68, 4.529, 23.622], [6.838, 7.752, 23.622], [4.259, 6.14, 23.622], [1.68, 9.364, 23.622], [6.838, 12.586, 23.622], [4.259, 10.975, 23.622], [1.68, 14.198, 23.622], [4.259, 1.306, 23.622]]}, "structure_relaxed_by_DFT": {"cell_angstrom": [[7.737, 0.0, 0.0], [0.0, 14.504, 0.0], [0.0, 0.0, 29.122]], "elements": ["N", "N", "Ta", "Ta", "N", "N", "N", "N", "Ta", "Ta", "N", "N", "Ta", "Ta", "N", "N", "N", "N", "Ta", "Ta", "N", "N", "Ta", "Ta", "N", "N", "N", "N", "Ta", "Ta", "N", "N", "N", "N", "Ta", "Ta", "N", "N", "N", "N", "Ta", "Ta", "N", "N", "Ta", "Ta", "N", "N", "N", "N", "Ta", "Ta", "N", "N", "Ta", "Ta", "N", "N", "N", "N", "Ta", "Ta", "N", "N", "N", "N", "Ta", "Ta", "N", "N", "N", "N", "Ta", "Ta", "N", "N", "Ta", "Ta", "N", "N", "N", "N", "Ta", "Ta", "N", "N", "Ta", "Ta", "N", "N", "N", "N", "Ta", "Ta", "N", "N", "Cr", "Cr", "Cr", "Cr", "Cr", "Cr", "Cr", "Cr", "Cr", "Cr", "Cr", "Cr", "Cr", "Cr", "Cr", "Cr", "Cr", "Cr", "Cr", "Cr", "Cr", "Cr", "Cr", "Cr", "Cr", "Cr", "Cr", "Cr", "Cr", "Cr", "Cr", "Cr", "Cr", "Cr", "Cr", "Cr", "Cr", "Cr", "Cr", "Cr", "Cr", "Cr", "Cr", "Cr", "Cr", "Cr", "Cr", "Cr", "Cr", "Cr", "Cr", "Cr", "Cr", "Cr", "Cr", "Cr", "Cr", "Cr", "Cr", "Cr", "Cr", "Cr", "Cr", "Cr", "Cr", "Cr", "Cr", "Cr", "Cr", "Cr", "Cr", "Cr"], "positions_angstrom": [[3.867, 0.486, 5.5], [7.736, 0.486, 5.5], [1.933, 0.305, 6.056], [5.802, 0.305, 6.056], [7.736, 6.814, 6.424], [3.868, 6.814, 6.424], [1.934, 9.302, 6.699], [5.802, 9.302, 6.699], [7.737, 8.591, 7.091], [3.868, 8.591, 7.091], [1.933, 13.097, 6.981], [5.802, 13.097, 6.981], [1.934, 11.202, 7.47], [5.802, 11.202, 7.47], [7.736, 3.656, 7.608], [3.868, 3.656, 7.608], [7.737, 10.793, 7.864], [3.868, 10.793, 7.864], [1.933, 3.276, 8.118], [5.802, 3.276, 8.118], [1.933, 1.162, 7.839], [5.802, 1.162, 7.839], [7.736, 5.824, 8.02], [3.868, 5.824, 8.02], [1.934, 5.338, 8.497], [5.802, 5.338, 8.497], [7.737, 7.782, 8.84], [3.868, 7.782, 8.84], [1.934, 14.047, 8.973], [5.802, 14.047, 8.973], [1.934, 11.832, 9.39], [5.802, 11.832, 9.39], [7.737, 13.71, 9.492], [3.868, 13.71, 9.492], [7.737, 11.438, 9.862], [3.868, 11.438, 9.862], [1.933, 3.105, 10.029], [5.802, 3.105, 10.029], [7.737, 5.566, 10.435], [3.868, 5.566, 10.435], [1.934, 5.056, 10.703], [5.803, 5.056, 10.703], [0.0, 9.701, 10.712], [3.869, 9.701, 10.712], [0.0, 7.664, 10.85], [3.869, 7.664, 10.85], [1.934, 0.124, 11.139], [5.803, 0.124, 11.139], [1.934, 7.185, 11.331], [5.803, 7.185, 11.331], [-0.002, 14.171, 11.634], [3.862, 14.167, 11.641], [0.067, 12.138, 11.805], [3.804, 12.152, 11.794], [1.924, 2.228, 11.831], [5.838, 2.262, 11.841], [7.754, 1.734, 12.103], [3.891, 1.728, 12.184], [1.937, 4.141, 12.437], [5.817, 4.158, 12.446], [7.761, 10.382, 12.668], [3.813, 10.414, 12.682], [7.72, 8.183, 12.936], [3.861, 8.204, 12.92], [1.927, 9.937, 13.367], [5.792, 10.125, 13.105], [1.924, 7.808, 13.237], [5.774, 7.906, 13.367], [7.729, 14.137, 13.705], [3.76, 14.084, 13.728], [1.938, 1.936, 14.062], [5.888, 1.976, 14.051], [7.776, 1.514, 14.644], [3.942, 1.545, 14.429], [2.108, 6.091, 14.187], [5.84, 6.111, 14.16], [2.01, 4.082, 14.42], [5.822, 4.118, 14.497], [7.741, 11.072, 14.706], [3.832, 11.22, 14.643], [7.803, 3.701, 14.981], [3.894, 3.615, 14.965], [1.976, 10.66, 15.424], [5.759, 10.644, 15.138], [2.5, 8.971, 16.506], [5.686, 8.714, 15.482], [7.666, 13.04, 15.266], [3.857, 13.19, 15.407], [1.858, 12.693, 16.043], [5.748, 12.649, 15.891], [7.672, 0.326, 16.326], [4.33, 0.679, 16.207], [2.215, 6.986, 15.932], [6.123, 6.864, 15.994], [8.035, 7.182, 16.335], [4.161, 6.496, 16.833], [0.112, 3.838, 16.955], [2.854, 5.397, 17.94], [0.733, 8.726, 17.667], [5.401, 6.93, 18.365], [3.04, 10.206, 17.979], [0.586, 13.525, 17.816], [5.6, 11.84, 17.778], [3.037, 15.076, 17.752], [5.35, 2.226, 17.593], [0.36, 1.541, 17.727], [2.799, 3.096, 17.67], [0.358, 6.128, 17.988], [5.364, 4.669, 17.696], [3.21, 7.865, 18.13], [0.376, 11.074, 17.909], [5.667, 9.339, 17.717], [2.823, 12.518, 17.856], [5.771, 14.306, 17.472], [1.695, 2.178, 19.879], [4.244, 3.762, 19.89], [1.69, 7.005, 19.969], [6.852, 5.365, 19.996], [4.303, 8.675, 20.066], [1.703, 11.86, 19.959], [6.866, 10.238, 19.899], [4.298, 13.467, 19.865], [6.872, 15.105, 19.838], [6.818, 3.014, 19.807], [1.639, 4.546, 19.944], [6.912, 7.845, 19.981], [4.216, 6.156, 20.102], [1.723, 9.442, 19.972], [6.859, 12.701, 19.878], [4.324, 11.065, 19.926], [1.705, 14.288, 19.912], [4.277, 1.36, 19.832], [0.41, 3.791, 22.027], [2.989, 5.403, 22.027], [0.41, 8.626, 22.027], [5.568, 7.014, 22.027], [2.989, 10.238, 22.027], [0.41, 13.46, 22.027], [5.568, 11.849, 22.027], [2.989, 15.072, 22.027], [5.568, 2.18, 22.027], [0.409, 1.374, 22.027], [2.988, 2.986, 22.027], [0.409, 6.209, 22.027], [5.568, 4.597, 22.027], [2.988, 7.82, 22.027], [0.409, 11.043, 22.027], [5.568, 9.432, 22.027], [2.988, 12.655, 22.027], [5.568, 14.266, 22.027], [1.699, 2.18, 24.109], [4.278, 3.791, 24.109], [1.699, 7.014, 24.109], [6.857, 5.403, 24.109], [4.278, 8.626, 24.109], [1.699, 11.849, 24.109], [6.857, 10.238, 24.109], [4.278, 13.46, 24.109], [6.857, 15.072, 24.109], [6.857, 2.986, 24.11], [1.699, 4.597, 24.11], [6.857, 7.82, 24.11], [4.278, 6.209, 24.11], [1.699, 9.432, 24.11], [6.857, 12.655, 24.11], [4.278, 11.043, 24.11], [1.699, 14.266, 24.11], [4.278, 1.374, 24.11]]}, "run_times": ["search of a film's placings with PET-MAD (168 atoms): 321 s on 16 vCPUs (AMD EPYC).", "r²SCAN+rVV10 relaxation of a slab in our DFT code (168 atoms): 1,643 s on 60 vCPUs (AMD EPYC).", "r²SCAN+rVV10 relaxation of a slab in our DFT code, 5 runs (72 to 96 atoms): 67 to 1,510 s each on 16 vCPUs (AMD EPYC, Intel Xeon).", "r²SCAN+rVV10 levels of a slab in our DFT code (168 atoms): 203 s on 60 vCPUs (AMD EPYC)."]}